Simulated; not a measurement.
{"material": "amorphous SiO₂/largely crystalline HfO₂ with an oxide layer of 50% In and 50% Nb", "family": "dipole layers between amorphous silica and largely crystalline hafnia", "design": {"dopant": "Nb", "codopant": "In", "share": 50}, "added_cations_1e14_per_cm2": {"In": 3.63, "Nb": 3.63}, "method": "Learned potentials made this structure. NEP89 quenched the two films, and PET-MAD relaxed them, and then, with every mass set to 25 u, melted the middle of the stack at 5000 K, held it at 3200 K for 4.5 ps, cooled it to 1400 K in 9 ps and then to 100 K, and relaxed it. r²SCAN at 500 eV (PAW, Γ point, dipole correction) then relaxed it for up to 12 steps, towards 0.12 eV/Å. Atoms tagged 0 stayed where the potentials put them, and those tagged 2 moved as one body. The undoped stacks' and crystalline oxides' values were calculated beforehand in the DFT code, with the same PAW files. A threshold shift is the vacuum step of a blank, which is the same stack with a layer of HfO₂, less this stack's.", "check_against_measurements": "This method missed its check: for six elements, differences between mean shifts were 0.32 V off, where 0.25 was allowed and predicting no change gives 0.44. That supports a large change's direction, and not its size. The other quantities are unchecked. No measured shift was compared for In. No measured shift was compared for Nb.", "limits": "There is no silicon channel, gate metal or fixed charge, and the layer was put at the interface by hand. The potentials have no explicit long-range electrostatics. PET-MAD's energies favour large dipoles more than r²SCAN's do, so it probably exaggerates differences between layers. The slab's free faces can set its gap. The melt's height is fixed by an assumed volume for each oxide, which the added thickness mostly repeats.", "note": "This is one small glass. Its step scatters from glass to glass by 0.6 to 1.2 V, depending on the layer, so only the mean of many is a prediction. A state's shares are as the DFT code divides it among the atoms, and another division would give other shares.", "zero_of_the_shifts": "The blank only adds HfO₂ to HfO₂, which should shift nothing, yet its vacuum step lies 0.26 ± 0.05 V from that of the stack with no layer, for an unknown cause. So the zero of these shifts is unsure by about that much, and those from the blank were mostly more negative than the measured ones. This layer's mean shift is negative from the blank and positive from the stack with no layer, so the calculation doesn't show which way it moves a threshold.", "threshold_shift_of_all_cells_V": {"mean": -0.036, "standard_error": 0.068, "cells": 126, "mean_from_the_stack_with_no_layer": 0.229}, "r2SCAN": {"vacuum_step_hafnia_less_silica_eV": -0.875, "slab_gap_eV": 2.544, "highest_filled_state_shares": {"O": 0.95, "Si": 0.0, "Hf": 0.05, "In": 0.0, "Nb": 0.0}, "lowest_empty_state_shares": {"O": 0.47, "Si": 0.03, "Hf": 0.01, "In": 0.35, "Nb": 0.14}, "threshold_shift_V": -0.132, "largest_force_left_eV_per_angstrom": 0.08, "dopants": {"In": {"effective_coordination_number": 4.08, "oxygen_bond_angstrom": 2.103, "share_of_its_oxygens_on_Si": 0.64, "share_of_its_oxygens_on_Hf": 0.07}, "Nb": {"effective_coordination_number": 4.98, "oxygen_bond_angstrom": 1.939, "share_of_its_oxygens_on_Si": 0.2, "share_of_its_oxygens_on_Hf": 0.5}}, "Si_O_Si_bridges": 42, "oxygens_on_one_Si": 12, "O_O_bonds": 0}, "structure_from_the_learned_potentials": {"cell_angstrom": [10.5, 10.5, 29.0], "elements": "O Si O Si O O O O O O Si O Si O O O O Si O Si O O O Si O O Si O O O O Si Si Si O O Si O Si O O O O O O O Si Si Si O Si O Si Si O Si O O O O Si O Si Si O O O O O O Si O O Hf O O Hf Hf Hf Hf O Hf O O Hf O Hf Hf Hf Hf O Hf O O O Hf O O Hf Hf O O O O O O O O O O O Hf Hf O O O O O Hf O Hf Hf O Hf Hf O O O Hf O O O O O O O Hf O O O O O O O In In Nb O O In O O O O Nb O O O O O O Nb O Nb In O O O", "tags": "011100111010010010100100011001100000111000110001110100000111101111111011211212222112122221111221122112222122121211212221211211122221121111121211111111111111111111111111", "positions_angstrom": [[3.092, 1.121, 7.408], [0.623, 9.553, 10.21], [5.426, 5.486, 9.378], [6.701, 1.109, 11.228], [2.183, 6.984, 5.617], [3.866, 6.94, 7.658], [1.967, 2.14, 9.489], [10.178, 8.453, 9.493], [10.384, 10.419, 13.638], [9.058, 6.115, 8.326], [1.106, 9.442, 13.219], [5.565, 9.463, 7.25], [1.804, 0.98, 8.374], [0.044, 6.047, 10.454], [3.583, 2.873, 5.594], [0.832, 9.074, 6.256], [7.088, 4.029, 10.332], [8.568, 6.41, 6.816], [1.81, 10.057, 9.227], [7.041, 9.083, 7.811], [3.903, 4.361, 7.891], [6.042, 10.132, 11.338], [1.005, 6.893, 7.929], [4.42, 4.039, 6.377], [9.868, 6.897, 5.926], [6.098, 7.367, 11.394], [3.264, 1.138, 13.371], [9.535, 0.22, 5.247], [8.294, 2.97, 7.877], [10.309, 2.337, 12.651], [2.49, 10.178, 13.585], [8.001, 0.454, 5.78], [0.483, 0.132, 5.982], [3.167, 1.306, 5.803], [6.786, 10.088, 5.042], [8.024, 4.979, 6.193], [3.091, 5.267, 11.538], [6.223, 1.47, 16.35], [5.444, 4.194, 10.376], [7.524, 7.674, 7.058], [7.779, 2.079, 5.602], [0.487, 0.898, 7.429], [7.163, 8.842, 9.413], [0.639, 8.016, 13.955], [7.997, 10.326, 7.309], [5.934, 3.531, 6.584], [3.774, 6.914, 6.013], [7.946, 2.866, 9.453], [3.016, 2.517, 10.663], [1.093, 8.893, 11.663], [7.532, 3.424, 6.525], [2.318, 6.124, 12.617], [3.947, 5.738, 8.764], [5.308, 9.598, 5.653], [4.627, 8.132, 5.302], [0.841, 7.464, 6.405], [4.285, 0.281, 5.235], [8.151, 8.744, 12.076], [6.016, 2.289, 12.061], [10.401, 0.419, 10.66], [9.619, 1.622, 11.358], [4.343, 5.45, 5.549], [10.332, 6.844, 9.094], [10.335, 7.865, 15.482], [9.343, 2.758, 10.241], [2.978, 5.922, 10.031], [3.215, 1.332, 11.746], [2.418, 3.799, 11.431], [8.212, 0.993, 11.866], [1.712, 0.873, 5.171], [6.889, 8.736, 11.031], [4.778, 4.891, 11.759], [3.77, 3.083, 21.951], [6.65, 8.3, 18.635], [2.874, 2.583, 18.132], [8.97, 8.329, 23.906], [1.271, 8.339, 18.484], [10.267, 3.078, 23.534], [2.356, 8.33, 22.433], [5.019, 3.078, 23.535], [6.49, 10.078, 22.143], [6.768, 1.548, 18.46], [5.48, 6.503, 18.252], [9.019, 6.578, 21.948], [9.182, 10.101, 19.827], [8.97, 1.331, 23.905], [10.267, 6.578, 23.533], [10.268, 10.077, 23.534], [7.604, 1.328, 22.43], [1.346, 4.937, 18.416], [2.65, 8.305, 20.313], [4.04, 3.059, 19.736], [5.163, 1.235, 19.676], [9.019, 10.077, 21.948], [3.721, 8.331, 23.909], [2.276, 2.588, 16.089], [10.388, 1.31, 20.28], [3.72, 4.835, 23.91], [2.354, 4.832, 22.434], [3.984, 6.585, 19.792], [9.374, 3.458, 15.031], [0.911, 4.829, 23.956], [3.72, 1.332, 23.908], [8.97, 4.83, 23.906], [1.242, 6.58, 22.145], [8.002, 3.16, 18.35], [9.021, 3.079, 21.947], [6.164, 8.328, 23.954], [0.356, 3.003, 18.419], [6.492, 3.078, 22.145], [0.551, 1.58, 15.927], [5.018, 10.078, 23.535], [1.288, 1.215, 18.836], [7.844, 8.379, 20.3], [6.163, 1.328, 23.956], [7.679, 10.125, 18.363], [1.241, 3.079, 22.146], [1.242, 10.08, 22.146], [7.605, 4.828, 22.43], [9.917, 6.273, 15.533], [2.354, 1.33, 22.434], [9.319, 6.589, 19.836], [2.661, 4.709, 20.096], [7.604, 8.329, 22.431], [3.957, 10.016, 19.81], [0.131, 6.526, 18.271], [5.176, 8.355, 19.997], [3.77, 10.08, 21.95], [5.018, 6.578, 23.534], [6.491, 6.578, 22.143], [3.77, 6.581, 21.95], [7.8, 4.862, 20.227], [5.194, 9.672, 17.752], [0.912, 8.329, 23.958], [7.868, 1.382, 20.25], [2.677, 1.328, 20.353], [9.37, 3.094, 19.858], [5.2, 4.855, 20.063], [10.377, 4.846, 20.08], [0.912, 1.328, 23.958], [4.762, 1.043, 14.026], [6.163, 4.827, 23.956], [6.932, 4.429, 13.898], [1.796, 4.42, 16.523], [0.297, 6.516, 12.395], [7.007, 5.811, 12.268], [8.506, 5.065, 15.112], [7.374, 5.015, 16.519], [8.953, 8.669, 15.431], [6.384, 2.395, 14.096], [10.363, 8.345, 20.014], [0.941, 8.348, 16.5], [3.371, 0.776, 16.174], [7.894, 6.663, 18.409], [6.631, 4.928, 18.638], [2.54, 10.04, 18.448], [4.466, 2.958, 10.013], [8.878, 5.939, 13.165], [2.638, 6.661, 18.345], [6.985, 1.566, 9.678], [2.525, 2.38, 14.108], [9.944, 1.67, 14.425], [0.042, 10.189, 18.334], [5.055, 0.031, 16.034], [7.853, 9.506, 13.967], [5.999, 9.341, 14.914], [5.534, 3.333, 18.237], [8.126, 1.13, 14.517]]}, "structure_after_r2SCAN": {"cell_angstrom": [10.5, 10.5, 29.0], "elements": "O Si O Si O O O O O O Si O Si O O O O Si O Si O O O Si O O Si O O O O Si Si Si O O Si O Si O O O O O O O Si Si Si O Si O Si Si O Si O O O O Si O Si Si O O O O O O Si O O Hf O O Hf Hf Hf Hf O Hf O O Hf O Hf Hf Hf Hf O Hf O O O Hf O O Hf Hf O O O O O O O O O O O Hf Hf O O O O O Hf O Hf Hf O Hf Hf O O O Hf O O O O O O O Hf O O O O O O O In In Nb O O In O O O O Nb O O O O O O Nb O Nb In O O O", "tags": "011100111010010010100100011001100000111000110001110100000111101111111011211212222112122221111221122112222122121211212221211211122221121111121211111111111111111111111111", "positions_angstrom": [[3.092, 1.121, 7.408], [0.683, 9.511, 10.146], [5.453, 5.496, 9.33], [6.823, 1.047, 11.242], [2.183, 6.984, 5.617], [3.866, 6.94, 7.658], [2.014, 2.114, 9.501], [10.181, 8.436, 9.468], [10.624, 10.347, 13.541], [9.058, 6.115, 8.326], [1.304, 9.34, 13.101], [5.565, 9.463, 7.25], [1.804, 0.98, 8.374], [0.09, 6.009, 10.418], [3.583, 2.873, 5.594], [0.832, 9.074, 6.256], [7.139, 4.021, 10.291], [8.568, 6.41, 6.816], [1.851, 10.016, 9.141], [7.041, 9.083, 7.811], [3.903, 4.361, 7.891], [6.188, 10.064, 11.38], [1.005, 6.893, 7.929], [4.42, 4.039, 6.377], [9.868, 6.897, 5.926], [6.251, 7.299, 11.409], [3.502, 0.967, 13.245], [9.535, 0.22, 5.247], [8.294, 2.97, 7.877], [10.473, 2.271, 12.593], [2.722, 10.015, 13.443], [8.001, 0.454, 5.78], [0.483, 0.132, 5.982], [3.167, 1.306, 5.803], [6.786, 10.088, 5.042], [8.024, 4.979, 6.193], [3.185, 5.18, 11.551], [6.372, 1.366, 16.174], [5.502, 4.194, 10.304], [7.524, 7.674, 7.058], [7.779, 2.079, 5.602], [0.487, 0.898, 7.429], [7.196, 8.817, 9.396], [0.811, 7.928, 13.825], [7.997, 10.326, 7.309], [5.934, 3.531, 6.584], [3.774, 6.914, 6.013], [7.996, 2.834, 9.454], [3.138, 2.442, 10.626], [1.241, 8.838, 11.54], [7.532, 3.424, 6.525], [2.404, 6.007, 12.641], [3.947, 5.738, 8.764], [5.308, 9.598, 5.653], [4.627, 8.132, 5.302], [0.841, 7.464, 6.405], [4.285, 0.281, 5.235], [8.343, 8.68, 11.988], [6.167, 2.242, 12.072], [10.49, 0.393, 10.585], [9.731, 1.586, 11.322], [4.343, 5.45, 5.549], [10.336, 6.83, 9.084], [10.568, 7.743, 15.368], [9.4, 2.739, 10.231], [3.017, 5.867, 10.059], [3.414, 1.202, 11.622], [2.553, 3.698, 11.442], [8.345, 0.935, 11.852], [1.712, 0.873, 5.171], [7.021, 8.673, 11.024], [4.874, 4.854, 11.719], [4.002, 2.968, 21.754], [6.881, 8.189, 18.453], [3.14, 2.461, 17.931], [9.202, 8.214, 23.708], [1.515, 8.227, 18.327], [10.499, 2.963, 23.336], [2.588, 8.216, 22.236], [5.251, 2.964, 23.338], [6.723, 9.964, 21.946], [6.994, 1.428, 18.286], [5.708, 6.394, 18.073], [9.251, 6.463, 21.75], [9.414, 9.989, 19.629], [9.202, 1.216, 23.708], [10.499, 6.463, 23.336], [10.5, 9.963, 23.337], [7.836, 1.214, 22.233], [1.577, 4.842, 18.245], [2.887, 8.188, 20.112], [4.275, 2.94, 19.555], [5.402, 1.126, 19.516], [9.251, 9.962, 21.751], [3.953, 8.216, 23.712], [2.541, 2.513, 15.931], [10.625, 1.188, 20.069], [3.953, 4.72, 23.712], [2.587, 4.717, 22.237], [4.226, 6.474, 19.603], [9.577, 3.35, 14.943], [1.143, 4.714, 23.758], [3.953, 1.217, 23.711], [9.202, 4.715, 23.709], [1.474, 6.466, 21.947], [8.247, 3.018, 18.152], [9.253, 2.964, 21.75], [6.396, 8.213, 23.756], [0.606, 2.906, 18.24], [6.724, 2.963, 21.948], [0.81, 1.496, 15.837], [5.25, 9.963, 23.337], [1.516, 1.095, 18.618], [8.081, 8.27, 20.098], [6.395, 1.213, 23.759], [7.911, 10.015, 18.162], [1.473, 2.964, 21.949], [1.474, 9.966, 21.948], [7.837, 4.714, 22.233], [10.152, 6.149, 15.392], [2.586, 1.215, 22.237], [9.552, 6.486, 19.648], [2.9, 4.593, 19.902], [7.836, 8.214, 22.233], [4.195, 9.91, 19.627], [0.361, 6.428, 18.088], [5.414, 8.242, 19.819], [4.002, 9.965, 21.753], [5.25, 6.463, 23.336], [6.723, 6.463, 21.946], [4.002, 6.467, 21.752], [8.037, 4.743, 20.025], [5.405, 9.596, 17.621], [1.144, 8.214, 23.76], [8.104, 1.267, 20.054], [2.904, 1.226, 20.145], [9.613, 2.977, 19.662], [5.438, 4.745, 19.883], [10.61, 4.74, 19.89], [1.144, 1.213, 23.76], [4.995, 0.824, 13.892], [6.395, 4.713, 23.758], [7.112, 4.299, 13.84], [2.036, 4.33, 16.344], [0.395, 6.393, 12.362], [7.086, 5.684, 12.252], [8.703, 4.96, 15.002], [7.55, 4.909, 16.401], [9.184, 8.549, 15.356], [6.598, 2.25, 14.097], [10.603, 8.24, 19.843], [1.22, 8.225, 16.33], [3.537, 0.594, 16.004], [8.128, 6.56, 18.22], [6.862, 4.816, 18.458], [2.777, 9.923, 18.27], [4.566, 2.926, 9.959], [8.98, 5.863, 13.105], [2.88, 6.542, 18.157], [7.073, 1.514, 9.687], [2.802, 2.244, 13.963], [10.157, 1.565, 14.37], [0.268, 10.061, 18.136], [5.222, -0.12, 15.881], [8.055, 9.38, 13.907], [6.214, 9.146, 14.845], [5.774, 3.213, 18.065], [8.37, 0.984, 14.488]]}, "run_times": ["melt and quench of 2 cells with the learned potential PET-MAD, 64 runs (168 atoms): 4,223 to 6,777 s each on 4 vCPUs (AMD EPYC).", "r²SCAN relaxation, 127 runs (168 atoms): 143 to 1,041 s each on 16 vCPUs (AMD EPYC, Intel Xeon).", "HSE06 single point, 4 runs (168 atoms): 606 to 761 s each on 16 vCPUs (AMD EPYC, Intel Xeon)."]}